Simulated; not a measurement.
{"formula": "Y2ScRh4Ge3", "space_group": "P-4m2", "property": "orbital make-up of the electronic states", "method": {"name": "r²SCAN, with Löwdin's projections of the states", "program": "our DFT code", "known_error": "In our tests on 61 crystals, our DFT code and VASP agreed within 0.05 eV on a centre and 1 point on a share nine times in ten, but another choice of orbitals often changes a share by 10 to 60% of itself, and typically moves a centre by 0.1 eV, or by 0.3 for an early metal's d and 0.7 for a metal's p."}, "notes": ["Our DFT code projects the states on free atoms' orbitals, made orthogonal by Löwdin's method, and our own script averages over energy, so counts and shares are approximate.", "A shell's centre is the mean energy of the middle 80% of its filled states, over all its element's atoms, and its marks are the means around their 10% and 90% points. Its count includes its share of the bonds, so a formally empty shell has one too.", "Energies are from the Fermi level, and states are counted down to −12 eV, or −17 for Y 4d, Sc 3d, Ge 4s and Ge 4p. A shell may have gaps between its marks, so its centre is a mean and needn't be a level. Weight in a distant band can pull a mark far out, and the centre too.", "Densities of states are of both spins, and are converged to about 5%, except beside narrow peaks and in dips. Those at the Fermi level are averaged over about 0.1 eV, so beside a steep edge they take in its tail.", "The rest of the states lies in shells that aren't named, such as most elements' outer s, or in no orbital, as between the atoms. Most metals' empty p shells aren't projected on, so their neighbours' counts and shares take in part of that weight.", "The d shells of Y and Sc are wide enough to take in part of the neighbours' states, so their weight in the filled states and at the Fermi level can be too high."], "values": {"filled_shells": {"Y 4d": {"electrons_per_atom": 1.9, "centre_eV": -2.55, "lower_mark_eV": -6.9, "upper_mark_eV": -0.3}, "Sc 3d": {"electrons_per_atom": 1.8, "centre_eV": -2.36, "lower_mark_eV": -5.3, "upper_mark_eV": -0.3}, "Rh 4d": {"electrons_per_atom": 8.4, "centre_eV": -2.8, "lower_mark_eV": -4.7, "upper_mark_eV": -1.3}, "Ge 4s": {"electrons_per_atom": 1.4, "centre_eV": -9.4, "lower_mark_eV": -10.2, "upper_mark_eV": -5.3}, "Ge 4p": {"electrons_per_atom": 2.9, "centre_eV": -3.53, "lower_mark_eV": -5.3, "upper_mark_eV": -0.8}}, "states_at_the_fermi_level_per_eV_per_atom": 0.5, "mean_states_per_eV_per_atom_in_ranges_from_the_fermi_level": {"−1.5 to 0 eV": 0.54, "−0.3 to 0 eV": 0.58, "0 to 0.3 eV": 0.44, "0 to 1.5 eV": 0.57}, "shares_at_the_fermi_level_percent": {"Rh 4d": 29, "Y 4d": 25, "Ge 4p": 23, "Sc 3d": 12, "Ge 4s": 2, "the rest": 9}, "states_at_the_fermi_level_per_eV_per_atom_of_its_element": {"Y 4d": 0.63, "Sc 3d": 0.6, "Rh 4d": 0.36, "Ge 4s": 0.035, "Ge 4p": 0.38}}, "structure": {"cell": {"a": 4.075, "c": 10.892}, "sites": [["Y", "2g", 0, 0.5, 0.266], ["Sc", "1a", 0, 0, 0], ["Rh", "1c", 0.5, 0.5, 0.5], ["Rh", "1d", 0, 0, 0.5], ["Rh", "2g", 0, 0.5, 0.8489], ["Ge", "1b", 0.5, 0.5, 0], ["Ge", "2g", 0, 0.5, 0.6258]], "relaxed_in": "r²SCAN", "starting_structure": "a calculated one from the Alexandria database"}, "ground_state": {"method": "r²SCAN", "program": "our DFT code", "energy_above_hull_meV_per_atom": 49, "magnetic_order": "none"}, "notes_on_the_results": {"notes": ["Within 1.5 eV of the Fermi level the density of states, per eV and atom and averaged over about 0.1 eV, is highest (0.82) at +0.85 eV. Within 1.5 eV of the Fermi level it is lowest (0.41) at the upper end of that range."]}, "run_times": {"this_property": ["Our DFT code, r²SCAN single point with density of states (10 atoms, 324 k-points, 1,536-point k-mesh for the density of states): 33 s on 16 vCPUs (AMD EPYC)."]}}